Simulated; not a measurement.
{"material": "HfSn on AlGaSb₂(110)", "family": "metallic compounds on III–V and II–VI semiconductors", "design": {"semiconductor": "AlGaSb2", "face": "(110)", "contact": "HfSn"}, "name": "HfSn on AlGaSb₂(110)", "semiconductor": "AlGaSb2", "semiconductor_face": "(110)", "contact": "HfSn", "contact_structure": "relaxed from COD 2310242", "contact_space_group": "P2_13", "spin": "none, so any magnetic order is left out", "terminating_element": null, "segregated_element": null, "method": "Periodic cells of alternating semiconductor and contact, each with two interfaces and its own orientation of the contact, which takes the strain. The learned potential PET-MAD chose each cell's endings and arrangement. Our DFT code then relaxed all but the semiconductor's middle in r²SCAN (with that build's own PAW datasets, at 480 eV). That build's own runs of the bulk crystals set its energies and levels against tables of the crystals' lattices, energies of formation and HSE06 band edges. Those tables and the comparison with measurements were made beforehand, with older builds of our DFT code. A barrier joins r²SCAN's Fermi level to the bulk's HSE06 band edges through the electrostatic potential in that middle, with spin–orbit coupling in the valence edge. It and the interface energy are means of the cell's two interfaces. The interface energy is against the bulk semiconductor and the strained contact, whose strain energy is the learned potential's, at the chemical potentials given, which are in the middle of any range that is left free, and against the pure element for any added atoms. That with no reservoir has each cell at the potentials that favour it least, of those that the two crystals allow with the difference between the two mixed elements held as given. A relaxation has settled once its forces are under 0.12 eV/Å and the next step promises under 0.03 eV, or once they are under 0.35 eV/Å and two steps have gained under 0.03 eV.", "check_against_measurements": {"summary": "This method failed its comparison with measurements on such contacts. Against 47 published barriers of cleanly laid contacts on III–V crystals, nearly all pure metals and two on an antimony-covered face, it was 0.30 eV off (root mean square), and 0.19 eV too low on average. The difference between two contacts on one crystal was 0.22 eV off, which is worse than the 0.17 eV of predicting none, though the difference between two semiconductors under one metal did beat that. These compounds, the ordered alloys and interface energies are unchecked. So these values are this method's, and aren't known to be a real contact's.", "properties": {}}, "notes": ["every interface is clean and at 0 K; the search lets the outer 3 to 4 Å of each crystal mix, which for a reactive metal can take up most or all of the contact, as that may be only 11 Å thick", "the search is short and can miss the lowest arrangement, and the barriers have no image lowering or band bending", "the k-mesh is shifted to leave out the zone's centre, so states at a band's very edge aren't sampled; a negative barrier means that the Fermi level lies in the band, and its size is rough", "VASP supplied the band edges' small steps from the k-mesh to the true extrema, and the spin–orbit shift", "the two mixed elements' chemical potentials differ as the energies of formation of AlSb and GaSb do, or as nearly as the contact allows", "AlGaSb₂ is an ordered crystal, which stands for the alloy with equal parts", "a parent compound's calculated gap is 0.2 to 0.4 eV too narrow, so this crystal's is probably narrower than the real alloy's"], "caution": "Some of these results are doubtful; see the notes after them.", "electron_barrier_eV": 0.44, "hole_barrier_eV": 0.4, "hse06_band_gap_eV": 0.85, "interface_energy_J_per_m2": 0.66, "interface_energy_with_no_reservoir_J_per_m2": 0.88, "values_are": "means over the cells", "cells_without_a_result": 0, "barrier_standard_error_eV": 0.12, "barrier_standard_error_is": "from the difference between a cell's two interfaces", "chemical_potentials_against_the_elements_eV": {"Al": -0.3, "Ga": -0.23, "Sb": -0.23, "Hf": -0.36, "Sn": -0.36}, "cells": [{"contact_face": "(110)", "contact_strains_percent": [-5.4, -5.6], "area_angstrom2": 80.4, "formula": "Al18Ga21Hf32Sb39Sn26", "electron_barrier_eV": 0.44, "hole_barrier_eV": 0.4, "interface_energy_J_per_m2": 0.61, "k_mesh": [4, 4, 1], "largest_force_eV_per_angstrom": 0.091, "relaxation_settled": true, "thickest_mixed_layer_angstrom": 3.5, "contact_atoms": 58, "contact_atoms_over_3.6_angstrom_from_the_semiconductors": 30, "structure_from_the_learned_potential": {"lattice_angstrom": [[4.358, 6.152, 0.0], [-8.716, 6.152, 0.0], [-5.67, -0.315, 43.324]], "species": ["Sn", "Sn", "Sn", "Sn", "Hf", "Hf", "Hf", "Hf", "Hf", "Hf", "Hf", "Sn", "Hf", "Sn", "Ga", "Sb", "Sb", "Ga", "Ga", "Sb", "Sb", "Al", "Al", "Al", "Sb", "Sb", "Ga", "Sb", "Sb", "Sb", "Ga", "Ga", "Sb", "Al", "Sb", "Al", "Sb", "Al", "Ga", "Sb", "Ga", "Sb", "Ga", "Sb", "Sb", "Al", "Sb", "Al", "Sb", "Al", "Ga", "Sb", "Ga", "Sb", "Ga", "Sb", "Sb", "Al", "Sb", "Al", "Sb", "Al", "Ga", "Sb", "Ga", "Sb", "Ga", "Sb", "Al", "Al", "Al", "Sb", "Sb", "Sb", "Sb", "Ga", "Sb", "Sb", "Ga", "Ga", "Al", "Al", "Sb", "Al", "Sb", "Sb", "Sb", "Sb", "Ga", "Sb", "Hf", "Hf", "Hf", "Ga", "Hf", "Hf", "Hf", "Hf", "Hf", "Sn", "Sn", "Sn", "Sn", "Sn", "Ga", "Sn", "Sn", "Hf", "Hf", "Hf", "Hf", "Hf", "Hf", "Sn", "Hf", "Hf", "Sn", "Sn", "Sn", "Sn", "Sn", "Sn", "Sn", "Sn", "Hf", "Hf", "Hf", "Hf", "Hf", "Hf", "Hf", "Hf", "Sn", "Sn", "Sn", "Sn"], "cartesian_positions_angstrom": [[-4.892, 6.731, -16.434], [-0.378, 3.602, -16.378], [-2.364, 8.643, -15.872], [2.021, 5.719, -15.615], [-2.284, 5.719, -15.542], [-6.571, 8.969, -15.368], [-4.107, 10.58, -14.462], [-5.024, 4.517, -14.422], [0.036, 7.602, -14.335], [-0.664, 1.56, -14.238], [-4.1, 7.515, -13.741], [-6.826, 6.576, -13.569], [0.269, 4.702, -13.344], [-2.496, 3.611, -13.27], [-1.826, 6.361, -12.686], [-6.006, 9.346, -12.462], [-2.033, 9.135, -12.424], [3.932, 5.776, -12.059], [-4.075, 5.518, -11.874], [1.683, 7.196, -11.824], [-0.142, 4.534, -10.105], [-2.202, 9.412, -9.776], [-2.235, 2.886, -9.784], [2.176, 3.309, -9.725], [-4.353, 10.97, -9.61], [-4.289, 4.551, -9.494], [-0.045, 6.023, -7.774], [-2.136, 7.711, -7.7], [-6.496, 7.746, -7.669], [2.117, 7.614, -7.568], [-4.307, 6.254, -7.514], [0.02, 0.146, -7.474], [-4.358, 4.62, -5.448], [-2.179, 9.228, -5.448], [-4.358, 10.772, -5.448], [2.179, 3.076, -5.448], [-0.0, 4.62, -5.448], [-2.179, 3.076, -5.448], [-4.358, 6.152, -3.269], [-2.179, 7.684, -3.269], [4.358, 6.152, -3.269], [-6.537, 7.684, -3.269], [0.0, 6.152, -3.269], [2.179, 7.684, -3.269], [-4.358, 4.62, -1.09], [-2.179, 9.228, -1.09], [-4.358, 10.772, -1.09], [2.179, 3.076, -1.09], [-0.0, 4.62, -1.09], [-2.179, 3.076, -1.09], [-4.358, 6.152, 1.09], [-2.179, 7.684, 1.09], [4.358, 6.152, 1.09], [-6.537, 7.684, 1.09], [0.0, 6.152, 1.09], [2.179, 7.684, 1.09], [-4.358, 4.62, 3.269], [-2.179, 9.228, 3.269], [-4.358, 10.772, 3.269], [2.179, 3.076, 3.269], [-0.0, 4.62, 3.269], [-2.179, 3.076, 3.269], [-4.358, 6.152, 5.448], [-2.179, 7.684, 5.448], [4.358, 6.152, 5.448], [-6.537, 7.684, 5.448], [0.0, 6.152, 5.448], [2.179, 7.684, 5.448], [2.163, 3.071, 7.59], [-2.112, 3.055, 7.623], [-2.15, 9.239, 7.624], [-4.3, 4.594, 7.61], [0.037, 4.646, 7.655], [-4.357, 10.719, 7.67], [-6.573, 7.654, 9.726], [-4.349, 6.236, 9.707], [-2.042, 1.468, 9.781], [-2.13, 7.693, 9.811], [0.081, 6.217, 9.827], [-4.284, 12.104, 10.02], [-2.126, 3.299, 11.686], [2.002, 2.953, 11.941], [-4.268, 4.806, 11.893], [-1.946, 9.195, 12.001], [0.025, 4.79, 12.054], [-4.386, 10.363, 12.416], [-7.066, 6.994, 13.529], [-2.006, 2.657, 14.178], [-4.553, 6.171, 14.289], [-1.193, 8.079, 14.402], [-1.161, 5.297, 15.089], [-5.435, 8.903, 15.071], [-2.659, 10.52, 14.823], [1.429, 4.66, 14.627], [-4.144, 4.088, 16.021], [0.353, 1.951, 15.827], [1.349, 7.169, 16.169], [-3.237, 7.307, 16.458], [1.15, 4.362, 17.36], [-6.126, 6.496, 17.202], [-1.675, 3.482, 17.386], [-5.026, 11.663, 16.167], [-0.837, 6.448, 17.922], [-1.804, 9.615, 18.072], [2.417, 6.367, 18.854], [3.927, 3.112, 18.054], [-3.658, 5.392, 18.882], [-3.59, 11.584, 19.485], [0.811, 8.616, 19.303], [-1.022, 4.434, 20.263], [-5.527, 7.265, 20.24], [2.242, 4.1, 20.453], [-2.085, 7.513, 20.295], [0.411, 2.137, 18.977], [-0.93, 1.163, 21.319], [-5.473, 4.195, 21.037], [0.522, 6.525, 21.507], [-3.916, 9.435, 21.62], [-7.147, 6.136, 22.378], [-2.844, 3.264, 22.231], [0.387, 3.401, 22.721], [-3.84, 6.355, 22.525], [2.897, 5.23, 23.272], [-1.406, 8.416, 23.312], [-5.763, 8.48, 23.67], [-1.297, 5.557, 23.712], [1.211, 7.38, 24.467], [-3.222, 10.324, 24.576], [0.091, 1.132, 24.662], [-4.217, 4.33, 24.714], [1.066, 4.225, 25.444], [-3.29, 7.254, 25.403], [-1.702, 3.399, 25.839], [-6.062, 6.395, 25.849], [-5.106, 9.245, 26.533], [-0.668, 6.307, 26.597]]}, "structure_relaxed_in_r2scan": {"lattice_angstrom": [[4.358, 6.152, 0.0], [-8.716, 6.152, 0.0], [-5.669, -0.273, 43.361]], "species": ["Sn", "Sn", "Sn", "Sn", "Hf", "Hf", "Hf", "Hf", "Hf", "Hf", "Hf", "Sn", "Hf", "Sn", "Ga", "Sb", "Sb", "Ga", "Ga", "Sb", "Sb", "Al", "Al", "Al", "Sb", "Sb", "Ga", "Sb", "Sb", "Sb", "Ga", "Ga", "Sb", "Al", "Sb", "Al", "Sb", "Al", "Ga", "Sb", "Ga", "Sb", "Ga", "Sb", "Sb", "Al", "Sb", "Al", "Sb", "Al", "Ga", "Sb", "Ga", "Sb", "Ga", "Sb", "Sb", "Al", "Sb", "Al", "Sb", "Al", "Ga", "Sb", "Ga", "Sb", "Ga", "Sb", "Al", "Al", "Al", "Sb", "Sb", "Sb", "Sb", "Ga", "Sb", "Sb", "Ga", "Ga", "Al", "Al", "Sb", "Al", "Sb", "Sb", "Sb", "Sb", "Ga", "Sb", "Hf", "Hf", "Hf", "Ga", "Hf", "Hf", "Hf", "Hf", "Hf", "Sn", "Sn", "Sn", "Sn", "Sn", "Ga", "Sn", "Sn", "Hf", "Hf", "Hf", "Hf", "Hf", "Hf", "Sn", "Hf", "Hf", "Sn", "Sn", "Sn", "Sn", "Sn", "Sn", "Sn", "Sn", "Hf", "Hf", "Hf", "Hf", "Hf", "Hf", "Hf", "Hf", "Sn", "Sn", "Sn", "Sn"], "cartesian_positions_angstrom": [[-4.826, 6.71, -16.537], [-0.453, 3.64, -16.367], [-2.379, 8.716, -15.861], [1.951, 5.683, -15.648], [-2.234, 5.768, -15.505], [-6.653, 8.889, -15.384], [-4.18, 10.577, -14.442], [-5.022, 4.547, -14.431], [0.015, 7.658, -14.38], [-0.726, 1.493, -14.276], [-4.126, 7.511, -13.762], [-6.854, 6.568, -13.52], [0.261, 4.672, -13.387], [-2.481, 3.591, -13.256], [-1.824, 6.409, -12.66], [-6.045, 9.358, -12.458], [-2.047, 9.158, -12.462], [3.909, 5.782, -12.04], [-4.044, 5.482, -11.93], [1.636, 7.164, -11.804], [-0.106, 4.534, -10.073], [-2.177, 9.382, -9.791], [-2.228, 2.896, -9.786], [2.203, 3.292, -9.707], [-4.326, 10.951, -9.619], [-4.285, 4.559, -9.526], [-0.042, 6.016, -7.76], [-2.133, 7.71, -7.685], [-6.486, 7.726, -7.655], [2.126, 7.612, -7.571], [-4.296, 6.235, -7.523], [0.024, 0.131, -7.483], [-4.358, 4.62, -5.448], [-2.179, 9.228, -5.448], [-4.358, 10.772, -5.448], [2.179, 3.076, -5.448], [0.0, 4.62, -5.448], [-2.179, 3.076, -5.448], [-4.358, 6.152, -3.269], [-2.179, 7.684, -3.269], [4.358, 6.152, -3.269], [-6.537, 7.684, -3.269], [0.0, 6.152, -3.269], [2.179, 7.684, -3.269], [-4.358, 4.62, -1.09], [-2.179, 9.228, -1.09], [-4.358, 10.772, -1.09], [2.179, 3.076, -1.09], [0.0, 4.62, -1.09], [-2.179, 3.076, -1.09], [-4.358, 6.152, 1.09], [-2.179, 7.684, 1.09], [4.358, 6.152, 1.09], [-6.537, 7.684, 1.09], [0.0, 6.152, 1.09], [2.179, 7.684, 1.09], [-4.358, 4.62, 3.269], [-2.179, 9.228, 3.269], [-4.358, 10.772, 3.269], [2.179, 3.076, 3.269], [0.0, 4.62, 3.269], [-2.179, 3.076, 3.269], [-4.358, 6.152, 5.448], [-2.179, 7.684, 5.448], [4.358, 6.152, 5.448], [-6.537, 7.684, 5.448], [0.0, 6.152, 5.448], [2.179, 7.684, 5.448], [2.186, 3.046, 7.63], [-2.108, 3.058, 7.624], [-2.131, 9.245, 7.621], [-4.298, 4.623, 7.611], [0.048, 4.624, 7.624], [-4.34, 10.737, 7.677], [-6.531, 7.672, 9.824], [-4.314, 6.246, 9.704], [-2.02, 1.461, 9.772], [-2.08, 7.692, 9.781], [0.112, 6.222, 9.75], [-4.258, 12.09, 10.021], [-2.112, 3.296, 11.662], [2.081, 2.959, 12.099], [-4.263, 4.816, 11.876], [-1.836, 9.146, 11.997], [0.056, 4.769, 11.986], [-4.191, 10.318, 12.435], [-7.238, 6.916, 13.568], [-1.999, 2.673, 14.185], [-4.691, 6.099, 14.275], [-1.304, 8.093, 14.47], [-1.27, 5.3, 15.138], [-5.464, 8.824, 14.989], [-2.792, 10.487, 15.387], [1.146, 4.287, 14.514], [-4.14, 4.089, 16.038], [0.248, 1.831, 15.948], [1.169, 7.229, 16.136], [-3.34, 7.315, 16.526], [1.04, 4.456, 17.271], [-6.11, 6.571, 17.146], [-1.711, 3.393, 17.461], [-5.351, 11.638, 15.773], [-0.94, 6.426, 17.968], [-1.79, 9.583, 18.159], [2.737, 6.593, 18.446], [3.868, 3.32, 17.913], [-3.73, 5.382, 18.899], [-3.484, 11.725, 19.4], [0.761, 8.512, 19.343], [-1.087, 4.352, 20.239], [-5.393, 7.421, 20.196], [2.328, 4.463, 20.325], [-2.16, 7.451, 20.387], [0.739, 2.286, 19.066], [-1.119, 1.208, 21.177], [-5.493, 4.249, 21.089], [0.411, 6.487, 21.552], [-3.933, 9.587, 21.534], [-7.182, 6.331, 22.302], [-2.928, 3.253, 22.265], [0.527, 3.366, 22.534], [-3.91, 6.39, 22.612], [2.914, 5.357, 23.268], [-1.483, 8.419, 23.294], [-5.649, 8.588, 23.707], [-1.331, 5.443, 23.704], [1.096, 7.365, 24.494], [-3.212, 10.458, 24.507], [0.101, 1.308, 24.627], [-4.294, 4.312, 24.746], [1.085, 4.24, 25.387], [-3.253, 7.272, 25.465], [-1.771, 3.399, 25.904], [-6.088, 6.492, 25.832], [-5.045, 9.342, 26.558], [-0.682, 6.259, 26.627]]}}, {"contact_face": "(110)", "contact_strains_percent": [-5.4, -5.6], "area_angstrom2": 80.4, "formula": "Al18Ga20Hf30Sb40Sn25", "electron_barrier_eV": 0.44, "hole_barrier_eV": 0.4, "interface_energy_J_per_m2": 0.71, "rough_electron_barriers_at_the_semiconductors_upper_and_lower_faces_from_the_field_in_its_middle_eV": [0.68, 0.21], "k_mesh": [4, 4, 1], "largest_force_eV_per_angstrom": 0.11, "relaxation_settled": true, "thickest_mixed_layer_angstrom": 5.0, "contact_atoms": 55, "contact_atoms_over_3.6_angstrom_from_the_semiconductors": 24, "structure_from_the_learned_potential": {"lattice_angstrom": [[4.358, 6.152, 0.0], [-8.716, 6.152, 0.0], [0.337, -1.871, 42.255]], "species": ["Sn", "Sn", "Sn", "Sn", "Sn", "Sn", "Sn", "Hf", "Sn", "Hf", "Hf", "Hf", "Ga", "Hf", "Hf", "Ga", "Hf", "Sb", "Sb", "Sb", "Sb", "Sb", "Al", "Sb", "Al", "Al", "Ga", "Sb", "Ga", "Sb", "Ga", "Sb", "Sb", "Al", "Sb", "Al", "Sb", "Al", "Ga", "Sb", "Ga", "Sb", "Ga", "Sb", "Sb", "Al", "Sb", "Al", "Sb", "Al", "Ga", "Sb", "Ga", "Sb", "Ga", "Sb", "Sb", "Al", "Sb", "Al", "Sb", "Al", "Ga", "Sb", "Ga", "Sb", "Ga", "Sb", "Sb", "Al", "Sb", "Al", "Sb", "Al", "Ga", "Ga", "Sb", "Sb", "Ga", "Sb", "Sb", "Al", "Al", "Sb", "Sb", "Al", "Sn", "Sb", "Ga", "Sb", "Ga", "Sb", "Hf", "Sb", "Hf", "Hf", "Hf", "Hf", "Hf", "Sn", "Sn", "Hf", "Sn", "Sn", "Ga", "Sn", "Sn", "Sn", "Hf", "Hf", "Hf", "Hf", "Hf", "Hf", "Sn", "Hf", "Hf", "Sn", "Sn", "Sn", "Sn", "Sn", "Sn", "Sn", "Sn", "Hf", "Hf", "Hf", "Hf", "Hf", "Hf", "Hf", "Hf"], "cartesian_positions_angstrom": [[0.384, 0.692, -16.019], [-3.859, 3.87, -15.973], [-4.948, 10.216, -15.303], [-0.56, 7.216, -15.226], [-3.793, 7.035, -15.202], [0.539, 3.849, -14.998], [-1.945, 1.906, -14.31], [-6.342, 7.716, -14.192], [-6.425, 4.842, -14.076], [-1.994, 4.859, -13.988], [-3.73, 8.957, -12.935], [4.178, 6.07, -12.855], [2.457, 3.966, -12.755], [0.534, 5.987, -12.775], [-4.313, 3.104, -12.788], [-4.262, 5.95, -12.607], [-0.115, 3.048, -12.198], [-1.833, 7.206, -11.706], [-6.683, 7.312, -11.361], [2.198, 7.471, -11.173], [-4.353, 10.726, -10.176], [-4.438, 4.699, -9.989], [-2.158, 9.165, -9.878], [0.081, 4.838, -9.87], [2.149, 3.16, -9.614], [-2.164, 3.393, -9.565], [-4.318, 12.191, -7.748], [-2.208, 7.711, -7.646], [-4.378, 6.152, -7.652], [-2.101, 1.544, -7.606], [0.012, 6.257, -7.569], [-6.558, 7.655, -7.56], [-4.358, 4.62, -5.448], [-2.179, 9.228, -5.448], [-4.358, 10.772, -5.448], [2.179, 3.076, -5.448], [-0.0, 4.62, -5.448], [-2.179, 3.076, -5.448], [-4.358, 6.152, -3.269], [-2.179, 7.684, -3.269], [4.358, 6.152, -3.269], [-6.537, 7.684, -3.269], [0.0, 6.152, -3.269], [2.179, 7.684, -3.269], [-4.358, 4.62, -1.09], [-2.179, 9.228, -1.09], [-4.358, 10.772, -1.09], [2.179, 3.076, -1.09], [-0.0, 4.62, -1.09], [-2.179, 3.076, -1.09], [-4.358, 6.152, 1.09], [-2.179, 7.684, 1.09], [4.358, 6.152, 1.09], [-6.537, 7.684, 1.09], [0.0, 6.152, 1.09], [2.179, 7.684, 1.09], [-4.358, 4.62, 3.269], [-2.179, 9.228, 3.269], [-4.358, 10.772, 3.269], [2.179, 3.076, 3.269], [-0.0, 4.62, 3.269], [-2.179, 3.076, 3.269], [-4.358, 6.152, 5.448], [-2.179, 7.684, 5.448], [4.358, 6.152, 5.448], [-6.537, 7.684, 5.448], [0.0, 6.152, 5.448], [2.179, 7.684, 5.448], [-4.348, 4.568, 7.531], [2.122, 3.096, 7.607], [-4.356, 10.704, 7.597], [-2.146, 3.064, 7.627], [-0.018, 4.672, 7.698], [-2.166, 9.169, 7.696], [-4.351, 6.306, 9.524], [-8.742, 6.076, 9.763], [-6.6, 7.66, 9.741], [2.212, 7.641, 9.794], [-0.015, 6.139, 9.989], [-2.197, 7.73, 9.994], [-4.373, 4.332, 11.204], [-2.07, 3.148, 11.867], [-6.547, 9.112, 11.972], [-4.401, 10.722, 11.963], [0.114, 4.676, 12.295], [-2.16, 9.16, 12.422], [-4.813, 5.254, 13.722], [1.289, 8.32, 14.13], [2.927, 5.463, 14.131], [-4.225, 8.926, 15.448], [-6.256, 7.715, 14.097], [-2.315, 6.376, 14.683], [0.337, 5.78, 15.309], [0.289, 2.97, 15.367], [-1.352, 9.076, 15.27], [-2.488, 4.082, 16.382], [-5.053, 6.111, 16.395], [2.91, 7.119, 16.42], [2.484, 4.187, 16.977], [-3.412, 11.893, 15.634], [0.437, 7.919, 17.511], [-2.348, 7.192, 17.61], [-0.273, 4.956, 18.238], [-5.01, 8.158, 18.621], [-3.868, 5.041, 18.786], [0.552, 1.971, 18.292], [-2.296, 10.198, 17.823], [3.231, 5.867, 19.216], [-6.502, 6.024, 19.826], [-2.124, 2.87, 19.633], [0.686, 6.522, 20.683], [-3.779, 9.845, 20.608], [-3.046, 6.869, 20.771], [1.439, 3.689, 20.416], [-5.302, 2.497, 20.008], [-4.483, 4.551, 21.599], [-0.036, 1.269, 21.46], [-1.251, 4.706, 21.854], [-5.63, 7.814, 21.957], [-2.789, 11.43, 22.8], [1.698, 8.365, 22.69], [-1.428, 8.244, 22.94], [2.857, 5.066, 22.747], [-3.641, 6.13, 23.808], [0.689, 3.038, 23.631], [-4.092, 9.058, 24.076], [0.309, 6.038, 24.082], [-1.863, 4.035, 24.907], [-6.354, 7.107, 24.941], [-1.053, 10.225, 25.072], [3.36, 7.1, 24.91], [-1.982, 7.406, 25.802], [2.282, 4.245, 25.756]]}, "structure_relaxed_in_r2scan": {"lattice_angstrom": [[4.358, 6.152, 0.0], [-8.716, 6.152, 0.0], [0.203, -1.949, 42.326]], "species": ["Sn", "Sn", "Sn", "Sn", "Sn", "Sn", "Sn", "Hf", "Sn", "Hf", "Hf", "Hf", "Ga", "Hf", "Hf", "Ga", "Hf", "Sb", "Sb", "Sb", "Sb", "Sb", "Al", "Sb", "Al", "Al", "Ga", "Sb", "Ga", "Sb", "Ga", "Sb", "Sb", "Al", "Sb", "Al", "Sb", "Al", "Ga", "Sb", "Ga", "Sb", "Ga", "Sb", "Sb", "Al", "Sb", "Al", "Sb", "Al", "Ga", "Sb", "Ga", "Sb", "Ga", "Sb", "Sb", "Al", "Sb", "Al", "Sb", "Al", "Ga", "Sb", "Ga", "Sb", "Ga", "Sb", "Sb", "Al", "Sb", "Al", "Sb", "Al", "Ga", "Ga", "Sb", "Sb", "Ga", "Sb", "Sb", "Al", "Al", "Sb", "Sb", "Al", "Sn", "Sb", "Ga", "Sb", "Ga", "Sb", "Hf", "Sb", "Hf", "Hf", "Hf", "Hf", "Hf", "Sn", "Sn", "Hf", "Sn", "Sn", "Ga", "Sn", "Sn", "Sn", "Hf", "Hf", "Hf", "Hf", "Hf", "Hf", "Sn", "Hf", "Hf", "Sn", "Sn", "Sn", "Sn", "Sn", "Sn", "Sn", "Sn", "Hf", "Hf", "Hf", "Hf", "Hf", "Hf", "Hf", "Hf"], "cartesian_positions_angstrom": [[0.449, 0.7, -16.103], [-3.796, 3.851, -16.033], [-4.869, 10.114, -15.369], [-0.438, 7.112, -15.341], [-3.776, 7.019, -15.232], [0.587, 3.819, -15.019], [-1.882, 1.857, -14.326], [-6.332, 7.644, -14.21], [-6.417, 4.753, -14.104], [-1.958, 4.853, -14.006], [-3.774, 8.892, -12.904], [4.203, 6.002, -12.931], [2.437, 3.928, -12.773], [0.592, 5.991, -12.817], [-4.302, 3.013, -12.946], [-4.188, 5.825, -12.584], [-0.128, 3.081, -12.2], [-1.788, 7.193, -11.691], [-6.619, 7.344, -11.386], [2.298, 7.387, -11.144], [-4.344, 10.747, -10.144], [-4.504, 4.661, -9.95], [-2.206, 9.115, -9.82], [0.044, 4.854, -9.884], [2.13, 3.187, -9.639], [-2.194, 3.376, -9.646], [-4.329, 12.209, -7.744], [-2.238, 7.665, -7.603], [-4.417, 6.135, -7.646], [-2.127, 1.565, -7.633], [0.003, 6.246, -7.57], [-6.564, 7.679, -7.577], [-4.358, 4.62, -5.448], [-2.179, 9.228, -5.448], [-4.358, 10.772, -5.448], [2.179, 3.076, -5.448], [0.0, 4.62, -5.448], [-2.179, 3.076, -5.448], [-4.358, 6.152, -3.269], [-2.179, 7.684, -3.269], [4.358, 6.152, -3.269], [-6.537, 7.684, -3.269], [0.0, 6.152, -3.269], [2.179, 7.684, -3.269], [-4.358, 4.62, -1.09], [-2.179, 9.228, -1.09], [-4.358, 10.772, -1.09], [2.179, 3.076, -1.09], [0.0, 4.62, -1.09], [-2.179, 3.076, -1.09], [-4.358, 6.152, 1.09], [-2.179, 7.684, 1.09], [4.358, 6.152, 1.09], [-6.537, 7.684, 1.09], [0.0, 6.152, 1.09], [2.179, 7.684, 1.09], [-4.358, 4.62, 3.269], [-2.179, 9.228, 3.269], [-4.358, 10.772, 3.269], [2.179, 3.076, 3.269], [0.0, 4.62, 3.269], [-2.179, 3.076, 3.269], [-4.358, 6.152, 5.448], [-2.179, 7.684, 5.448], [4.358, 6.152, 5.448], [-6.537, 7.684, 5.448], [0.0, 6.152, 5.448], [2.179, 7.684, 5.448], [-4.315, 4.577, 7.524], [2.164, 3.096, 7.607], [-4.31, 10.697, 7.595], [-2.115, 3.061, 7.632], [0.015, 4.675, 7.694], [-2.123, 9.155, 7.72], [-4.257, 6.271, 9.539], [-8.671, 6.074, 9.752], [-6.517, 7.617, 9.696], [2.276, 7.604, 9.773], [0.058, 6.094, 10.011], [-2.119, 7.708, 10.024], [-4.261, 4.268, 11.189], [-1.953, 3.091, 11.86], [-6.385, 9.086, 11.892], [-4.298, 10.744, 11.973], [0.237, 4.612, 12.299], [-2.08, 9.172, 12.423], [-4.588, 5.085, 13.767], [1.466, 8.232, 14.163], [3.062, 5.269, 14.302], [-4.094, 8.932, 15.659], [-5.553, 7.63, 13.791], [-2.132, 6.388, 14.527], [0.473, 5.83, 15.301], [0.248, 3.128, 15.625], [-1.255, 9.033, 15.327], [-2.52, 4.138, 16.281], [-5.065, 6.116, 16.436], [3.064, 7.127, 16.588], [2.534, 4.202, 17.215], [-3.313, 12.685, 14.882], [0.424, 8.105, 17.634], [-2.243, 6.93, 17.521], [-0.222, 4.983, 18.208], [-4.928, 8.173, 18.63], [-3.847, 4.857, 18.74], [0.706, 1.919, 18.631], [-3.369, 11.347, 17.564], [2.558, 6.164, 19.396], [-6.221, 5.876, 19.947], [-1.947, 2.942, 19.674], [-0.073, 7.07, 20.538], [-4.357, 10.294, 20.546], [-3.288, 6.905, 20.762], [1.136, 3.978, 20.681], [-6.215, 2.972, 19.427], [-4.268, 4.048, 21.501], [0.127, 1.055, 21.514], [-1.388, 4.861, 21.953], [-5.757, 8.052, 21.934], [-2.53, 11.195, 22.726], [1.857, 8.152, 22.609], [-1.489, 8.033, 22.979], [2.902, 5.0, 22.962], [-3.927, 6.006, 23.709], [0.523, 3.001, 23.661], [-4.045, 8.954, 24.1], [0.361, 5.941, 24.104], [-2.063, 4.035, 24.863], [-6.499, 7.068, 24.91], [-1.159, 10.085, 25.158], [3.277, 7.103, 25.042], [-2.013, 7.2, 25.82], [2.288, 4.09, 25.83]]}}], "notes_on_the_results": {"notes": ["in all of its cells the two crystals have mixed, so the interface isn't abrupt: the barrier there is that of the mixed layer found, and not of the contact's own crystal and face, and the interface energy includes the heat of that reaction, as far as this thin cell and short search let it go", "the search could add or remove atoms at the chemical potentials given, as if from a reservoir, and the interface energy includes what that gained; had the two crystals been their only source, with pure elements left over or the alloy's proportions shifted, the same cells would give 0.88 J/m², or less if those elements reacted in turn"]}, "run_times": ["structure search with the learned potential PET-MAD, 2 runs (133 to 136 atoms): 480 to 527 s each on 16 vCPUs (Intel Xeon).", "r²SCAN relaxation of a contact's cell in our DFT code, 2 runs (133 to 136 atoms): 343 to 480 s each on 16 vCPUs (Intel Xeon).", "r²SCAN single point of a contact's cell in our DFT code, 2 runs (133 to 136 atoms): 148 to 201 s each on 32 vCPUs (AMD EPYC, Intel Xeon).", "r²SCAN single point of the bulk semiconductor in our DFT code (4 atoms): 7 s on 16 vCPUs (Intel Xeon).", "r²SCAN single points of the bulk references in our DFT code, 5 runs (2 to 8 atoms): 5 to 19 s each on 8 vCPUs (AMD EPYC, Intel Xeon).", "r²SCAN single points of the bulk references in our DFT code, 2 runs (1 to 2 atoms): 5 to 6 s each on 16 vCPUs (AMD EPYC)."]}